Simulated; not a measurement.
{"formula": "Mg2SeS", "space_group": "R-3m", "property": "point defect", "of": {"defect": "interstitial Se"}, "method": {"name": "DD-RSH-CAM supercell at one k-point, with the atoms held where r²SCAN left them after a search in PBEsol, and corrected for its size", "program": "VASP 6.6.1, with our DFT code for the band gap and the permittivities, and pydefect 0.10.1 for the correction"}, "notes": ["Charges from 0 to −2 were calculated, in a supercell of 48 atoms whose images lie 10.0 Å apart. There, at one mean-value k-point, away from Γ, VASP relaxed twelve defect structures with PBEsol, and then, with r²SCAN, the best at each charge that the defect held. A relaxation stops, often at its first step in the second functional, once it is predicted to gain under 4 meV more in the first or 8 meV in the second, and that gain is counted. One that runs out of steps may have up to 50 meV left. The size correction (after Kumagai and Oba) uses a static permittivity of 15.9 to 16.1 by axis.", "Only its likeliest places were calculated, so a lower one may have been missed. Only the nearest neighbours are listed, so longer bonds may be left out.", "The remaining notes are on the crystal's structure and ground state.", "The gap in r²SCAN is typically 20 to 30% too narrow, by our tests."], "caution": "Some of these results are doubtful; see the notes after them.", "structure": {"cell": {"a": 3.775, "c": 18.497}, "sites": [["Mg", "6c", 0, 0, 0.2469], ["Se", "3a", 0, 0, 0], ["S", "3b", 0, 0, 0.5]], "relaxed_in": "r²SCAN", "starting_structure": "a calculated one from the Alexandria database"}, "values": {"host_band_gap_eV": 3.41, "stable_charges": [0, -2], "further_charges_may_be_stable": true, "transition_levels": [{"charges": "0/-2", "above_valence_band_eV": 3.3, "below_conduction_band_eV": 0.11}]}, "ground_state": {"method": "r²SCAN", "program": "our DFT code", "energy_above_hull_meV_per_atom": 19, "magnetic_order": "none"}, "notes_on_the_results": {"notes": ["VASP then ran DD-RSH-CAM on three of the defect's structures and on the perfect cell, with the atoms held. Those are the states that were stable in r²SCAN or might become so, and the hybrid hasn't tested any other charge. The valence-band top is the perfect cell's highest level, moved by r²SCAN's step from its k-point to the true top, and the gap of 3.4 eV is DD-RSH-CAM's by our DFT code. DD-RSH-CAM's share of exact exchange falls from 100% at short range to 19% at long range, which is the inverse of the crystal's electronic permittivity, and is half way between at 0.4 Å.", "As the Fermi level rises through the gap, the defect's charge goes from 0 to −2. (0/−2) lies 3.30 eV above the valence-band top and 0.11 eV below the conduction-band bottom. It takes more than one electron at once (negative U), and there the charge −1 lies 0.10 eV higher. No positive state was found to be stable in the gap.", "Counting from the valence-band top, the study from r²SCAN's energies, in HSE06's gap of 2.9 eV, has no level in the gap.", "At a charge of −2, it has 4 Mg at 2.43 to 2.50 Å and 3 S at 2.88 to 2.95 Å, and one S atom has moved 0.8 Å away from it. At a charge of 0, it has 1 S at 2.13 Å and 3 Mg at 2.51 Å, and one S atom has moved 1.1 Å away from it.", "No run was made at a positive charge, since the search stops where PBEsol shows no level of the defect's own for more holes, so such a state isn't ruled out. That near the conduction-band bottom, and at so high a charge, (0/−2) may not lie in the gap at all, given the error of the correction for the cell's size."], "on_the_method": {"known_error": "This sort of defect wasn't checked systematically, but donors' levels deeper than 0.1 eV were 0.4 eV from measured ones on average, and anion vacancies' 0.2 eV."}}, "run_times": {"this_property": ["Our DFT code, r²SCAN DFPT permittivity and Born charges with their ground state (4 atoms, 108 k-points, further k-points of its own for the field's response): 17 s on 4 vCPUs (Intel Xeon).", "Our DFT code, RPA@r²SCAN dielectric matrix at one q-point with its ground state (4 atoms, 4 k-points, 683 empty bands, 150 eV screening cutoff): 7 s on 4 vCPUs (Intel Xeon).", "Our DFT code, DD-RSH-CAM single point (4 atoms, 108 k-points): 9 s on 16 vCPUs (Intel Xeon).", "Our DFT code, r²SCAN single point (4 atoms, 108 k-points): 4 s on 4 vCPUs (Intel Xeon).", "Our DFT code, HSE06 single point (4 atoms, 108 k-points): 10 s on 16 vCPUs (Intel Xeon).", "Our DFT code, r²SCAN single point with band energies (4 atoms, 256 k-points, bands at 4 k-points): 6 s on 4 vCPUs (Intel Xeon).", "Our DFT code, r²SCAN DFPT Γ-point phonons, permittivity and Born charges with their ground state (4 atoms, 108 k-points, further k-points of its own for the field's response): 18 s on 4 vCPUs (AMD EPYC).", "pydefect, finite-size charge corrections, 8 runs: 2 to 3 s each on 4 vCPUs (AMD EPYC), summing to 22 s.", "Its runs, timed or not, include those on the perfect crystal, and the semilocal search for the defect's structures."]}}